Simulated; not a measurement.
{"formula": "Y2Pd4Al5", "space_group": "Fmmm", "property": "Bader charges", "method": {"name": "r²SCAN, with Bader's analysis of the density", "program": "our DFT code", "known_error": "In our tests on over 100 crystals, our DFT code's and VASP's mean charges of an element differed by 0.01 e in the median, and by about 0.3 e at most, in perchlorates, where our DFT code's match a calculation with all the electrons."}, "notes": ["Sites are numbered by element in the order of the structure's list, and are given only where an element's atoms differ by 0.05 e or more.", "A Bader charge is not an oxidation state: in a salt it's usually smaller, and in an alloy it also counts how the atoms share the space.", "Our own script averages the atoms' charges, and gives any maximum of the density on a bond between two like atoms of a non-metal or metalloid to those atoms.", "Electrons between the atoms, as in an electride, count as an atom's unless the density has a maximum there."], "values": {"mean_charges_e": {"Y": 1.74, "Pd": -2.31, "Al": 1.15}, "charges_of_unlike_sites_e": {"Al1": 1.03, "Al2": 0.9, "Al3": 1.46}, "mean_basin_volumes_Å3": {"Y": 16.2, "Pd": 27.7, "Al": 11.5}}, "structure": {"cell": {"a": 5.384, "b": 9.204, "c": 16.192}, "sites": [["Y", "8i", 0, 0, 0.3743], ["Pd", "16m", 0, 0.1614, 0.1299], ["Al", "4a", 0, 0, 0], ["Al", "8e", 0.25, 0.25, 0], ["Al", "8f", 0.25, 0.25, 0.25]], "relaxed_in": "r²SCAN", "starting_structure": "a calculated one from the Alexandria database"}, "ground_state": {"method": "r²SCAN", "program": "our DFT code", "energy_above_hull_meV_per_atom": 48, "magnetic_order": "none"}, "run_times": {"this_property": ["Our DFT code, r²SCAN single point with Bader charges (11 atoms, 448 k-points): 34 s on 4 vCPUs (AMD EPYC)."]}}